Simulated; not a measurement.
{"formula": "CrIrO4", "space_group": "I4_1md", "property": "magnetocrystalline anisotropy and orbital moments", "method": {"name": "r²SCAN with spin–orbit coupling, by second variation with a local stand-in for r²SCAN's exchange–correlation kernel in the spins' response", "program": "dft", "known_error": "On 20 ferromagnetic metals in our tests, given their measured structures and orders, it had the measured easy direction for 15 and the anisotropy constant within a factor of two for 10, but another order can reverse its sign."}, "notes": ["The finest k-mesh has 1,440 points, with 138 empty bands and a smearing of 0.1 eV.", "An element's sites are numbered as they come in the structure.", "The remaining notes are on the crystal's structure and ground state.", "A non-collinear magnetic order, of which none was calculated, may be lower.", "The magnetic orders were compared without spin–orbit coupling, which is strong on Ir, and can change which is lowest.", "r²SCAN+U can choose the wrong magnetic order, or give one to a crystal that really has none."], "caution": "The crystal's structure or ground state is in some doubt; see the notes after the results.", "values": {"anisotropy_constant_MJ_per_m3": null}, "structure": {"cell": {"a": 6.331, "c": 6.099}, "sites": [["Cr", "4a", 0, 0, 0], ["Ir", "4a", 0, 0, 0.4921], ["O", "8b", 0, 0.1956, 0.2426], ["O", "8b", 0, 0.1952, 0.7468]], "relaxed_in": "r²SCAN+U (U = 1 eV on Cr)", "starting_structure": "a calculated one from the Alexandria database"}, "ground_state": {"method": "r²SCAN+U", "program": "dft", "energy_above_hull_meV_per_atom": 0, "magnetic_order": "antiferromagnetic"}, "notes_on_the_results": {"notes": ["None of the figures below is given as a value, since it is an oxide or a halide that comes out as a metal, which is often false and then spoils the anisotropy.", "Spin–orbit coupling is added to the collinear state by second variation. In r²SCAN the spin moments within atomic spheres are Cr ±2.08; Ir ±0.28 and ±0.18; O1 ±0.12 and ±0.07; O2 ±0.05 μB. This calculation leaves out the U, so its moments and gap differ from the ground state's.", "The easiest direction comes out as a. Spins along [0 −0.03 1] cost 3.35 meV per magnetic atom more, and along [0 1 0.03], the hardest, 7.97. The barrier between the first two is K = 8.79 MJ/m³, to within about 0.68 from the k-points and their smearing. The order has less symmetry than the crystal, and this is for the domain whose spins are reversed by the shortest step along [1 1 −1] and kept by that along [111].", "Orbital moments within atomic spheres, in second variation, with the spins along a and then along [0 −0.03 1], and positive where parallel to the atom's spin: Cr −0.044 and −0.045; Ir 0.019 and 0.040; O1 0.006 and 0.007; O2 −0.001 and 0.004 μB.", "In the calculated order, spins are opposed in 1/4 of the Cr–Cr pairs at 3.51 Å. The real crystal's pattern can be another.", "The remaining notes are on the crystal's structure and ground state.", "The crystal comes out as a metal with its U, which suits insulators: a U favours moments, and an order of charges or orbitals that would open a gap can be missed.", "Spin–orbit coupling takes the ground state's density of states at the Fermi level from 0.33 to 0.41 per eV per atom."]}, "run_times": {"this_property": ["r²SCAN single point with force-theorem magnetic anisotropy, 2 runs (24 atoms, 180 k-points, spin-polarised): 98 s and 8.6 min (1,440-point k-mesh for the non-self-consistent bands) on 16 vCPUs (AMD EPYC).", "pymatgen, Ewald sums of magnetic dipoles: 1 s on 4 vCPUs (AMD EPYC).", "Together these used 2.7 vCPU-hours."]}}